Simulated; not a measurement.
{"formula": "NiP2O7", "space_group": "P-1", "property": "spin–orbit splittings at the band edges", "method": {"name": "r²SCAN with spin–orbit coupling", "program": "dft", "known_error": "In our tests on 11 semiconductors with no atom heavier than tellurium, r²SCAN's split-off energies were typically 5% under the measured ones (in Carrier and Wei, arXiv:cond-mat/0403409), while its gaps are usually too narrow, and its spin splittings have had only one test against measurement (Sakano et al., arXiv:1205.3005)."}, "notes": ["The bands, and so the gap, were made self-consistent with spin–orbit coupling, with no atom moved.", "The crystal has an inversion, which with time reversal keeps every level twofold, so no band's spins are split.", "Coordinates of k are in the reciprocal axes of the conventional cell.", "The remaining notes are on the crystal's structure and ground state.", "In a compound of low-spin Fe, Co or Ni without moments, the gap in r²SCAN+U can be too wide as well as too narrow."], "caution": "The crystal's structure or ground state is in some doubt; see the notes after the results.", "structure": {"cell": {"a": 4.6, "b": 6.652, "c": 7.599, "alpha": 91.2, "beta": 92.84, "gamma": 105.18}, "sites": [["Ni", "1a", 0, 0, 0], ["Ni", "1h", 0.5, 0.5, 0.5], ["P", "2i", 0.0246, 0.6388, 0.2623], ["P", "2i", 0.3908, 0.7565, 0.8115], ["O", "2i", 0.1414, 0.329, 0.5755], ["O", "2i", 0.143, 0.8339, 0.1584], ["O", "2i", 0.197, 0.532, 0.8659], ["O", "2i", 0.1949, 0.9094, 0.8152], ["O", "2i", 0.3036, 0.5589, 0.2987], ["O", "2i", 0.3443, 0.2116, 0.0535], ["O", "2i", 0.4555, 0.74, 0.6163]], "relaxed_in": "r²SCAN+U (U = 2.4 eV on Ni)", "starting_structure": "a calculated one from the Open Quantum Materials Database"}, "values": {"r²SCAN_gap_without_the_coupling_eV": 0.86, "r²SCAN_gap_with_the_coupling_eV": 0.85, "valence_top_at": "near k = (0.21, 0.29, −0.33)", "conduction_bottom_at": "Γ", "valence_spin_splitting_meV": 0, "valence_spin_splitting_coefficient_α_eV_Å": 0, "conduction_spin_splitting_meV": 0, "conduction_spin_splitting_coefficient_α_eV_Å": 0}, "ground_state": {"method": "r²SCAN+U", "program": "dft", "energy_above_hull_meV_per_atom": 178, "magnetic_order": "none", "kind_of_order_is_decided_in_this_method": false}, "notes_on_the_results": {"notes": ["Without the coupling, neither edge is a threefold level that lies clear of the other bands, so no split-off energy is given.", "The remaining notes are on the crystal's structure and ground state.", "A rougher run with a net moment of 2 μB held in the primitive cell lay 101 meV per atom lower, so a state with moments probably lies lower."]}, "run_times": {"this_property": ["r²SCAN single point (20 atoms, 48 k-points): 11 s on 4 vCPUs (Intel Xeon).", "r²SCAN single point (20 atoms, 180 k-points): 12 s on 16 vCPUs (Intel Xeon).", "r²SCAN single point with band energies, 2 runs (20 atoms, 96 k-points): 9 s (bands at 29 k-points) and 22 s (bands at 315 k-points) on 16 vCPUs (Intel Xeon).", "r²SCAN+SOC single point with band energies (20 atoms, 72 k-points, with a search for the band edges over many further k-points): 21 s on 16 vCPUs (Intel Xeon).", "Together these used 18 vCPU-minutes."]}}